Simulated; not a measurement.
{"formula": "TiAu4", "space_group": "I4/m", "property": "magnetocrystalline anisotropy and orbital moments", "method": {"name": "r²SCAN with spin–orbit coupling, in the projected form, by second variation, summed by tetrahedra", "program": "dft", "known_error": "On 20 ferromagnetic metals in our tests, given their measured structures and orders, it had the measured easy direction for 16 and the anisotropy constant within a factor of two for 10, but another order can reverse its sign. r²SCAN has no unique form for spins that can tilt. On 60 random magnets with small cells, in the DFT code but with smearing, older PAW data and coarser k-meshes, the spin–orbit part in its multicollinear form, which we trust less, differed from the projected form's by a median of 21%, and had the other sign for 6. In the projected form, second variation came within 10% of self-consistent runs for 56 of the 58 of those that had both."}, "notes": ["With so heavy an element, second variation can be a third off a self-consistent result.", "The anisotropy is for 0 K, and includes the dipolar energy. We haven't tested the orbital moments against measurements."], "caution": "The crystal's structure or ground state is in some doubt; see the notes after the results.", "values": {"anisotropy_constant_MJ_per_m3": 0.9, "anisotropy_energy_meV_per_magnetic_atom": 0.48, "easy_axis": "c", "direction_is_clear_of_the_k_point_error": true, "orbital_moments_μB": {"spins along c": {"Ti": 0.036, "Au": 0.005}, "spins along a": {"Ti": 0.056, "Au": 0.001}}}, "structure": {"cell": {"a": 6.511, "c": 4.008}, "sites": [["Ti", "2a", 0, 0, 0], ["Au", "8h", 0.2061, 0.3949, 0]], "relaxed_in": "r²SCAN", "starting_structure": "a calculated one from the Materials Project"}, "ground_state": {"method": "r²SCAN", "program": "dft", "energy_above_hull_meV_per_atom": 0, "magnetic_order": "antiferromagnetic"}, "notes_on_the_results": {"notes": ["In the calculated order, spins are parallel out to 4.01 Å, and opposed in all of the Ti–Ti pairs at 5.02 Å and in none at 6.51 Å. The real crystal's pattern can be another.", "Spin–orbit coupling is added to the collinear state by second variation. In r²SCAN the spin moments within atomic spheres are Ti ±0.57 μB.", "The easy axis is c. Spins at right angles to it, along a, cost 0.48 meV per magnetic atom more, so K = 0.90 MJ/m³, to within about 0.05 from the k-points and how they are summed.", "In meV per magnetic atom, the energy along a less that along c is made of +0.50 from spin–orbit coupling in second variation with smearing, −0.02 from removing the smearing and +0.00 from the dipolar fields between the atoms (without a sample's shape). Half the change in each element's spin–orbit energy is Ti −0.01, Au +0.54. That splits what two elements cause together equally between them, and would add up to the first part if second order were exact.", "Orbital moments are means over a site's atoms, projected on orthogonalised (Löwdin) atomic orbitals, in second variation, and positive where parallel to the atom's spin.", "The dipolar part is summed over the spin density of the run without spin–orbit coupling. It leaves out each atom's field on itself, taking an atom to be all the points that lie nearest to it.", "In its projected form, r²SCAN sees the spin density only along the direction that is being tested, so a tilt of the spins away from that direction has no exchange field.", "The finest k-mesh has 1,728 points. The directions' energies are summed on it by tetrahedra, which have no smearing but converge more slowly with the k-mesh. The density, the spin and orbital moments and the elements' shares have a Gaussian smearing of 0.1 eV. The PAW data and the cutoff, of 462 eV, are the defaults of the DFT code.", "The remaining notes are on the crystal's structure and ground state.", "Learned potentials relaxed some other structures of this formula and put them higher, and DFT didn't calculate them, so one may still be lower.", "Only some starts reach its moments, and DFT often gives such a metal moments that the real one lacks, so this one's may not be real."]}, "run_times": {"this_property": ["r²SCAN single point (10 atoms, 216 k-points, spin-polarised): 12 s on 4 vCPUs (Intel Xeon).", "NumPy and SciPy, dipolar sum over the spin density: 4 s on 4 vCPUs (Intel Xeon).", "r²SCAN single point with force-theorem magnetic anisotropy, continued from the converged state (10 atoms, 216 k-points, 1,728-point k-mesh for the non-self-consistent bands, spin-polarised): 3.7 min on 4 vCPUs (Intel Xeon).", "Together these used 16 vCPU-minutes."]}}